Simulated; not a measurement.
{"formula": "BaYAuTeSe2", "space_group": "Cmcm", "property": "effective masses", "method": {"name": "r²SCAN+rVV10 without spin–orbit coupling or phonons, as the bare bands' conductivity masses, averaged over each edge's carriers at 300 K", "program": "The DFT code and BoltzTraP2 26.3.1", "known_error": "In our tests against HSE06 with spin–orbit coupling, r²SCAN's mean masses were 8% off for the electrons of 12 semiconductors and 13% off for the holes of nine, which were mostly too light."}, "notes": ["A carrier's mass is the harmonic mean over directions.", "The distance to the next band is the least at one k-point, among the states within 0.1 eV of the edge.", "Spin–orbit coupling on its heavy atoms can change the masses markedly.", "Coordinates of k are in the reciprocal axes of the conventional cell.", "The remaining notes are on the crystal's structure and ground state.", "Without spin–orbit coupling, a narrow gap in r²SCAN+rVV10 of a compound of Sb, Te, Hg or Tl can be too wide as well as too narrow."], "values": {"electron_mass_mₑ": 0.81, "electron_masses_by_direction_mₑ": {"along a": 0.41, "along c": 1.3, "along b": 2.0}, "electron_density_of_states_mass_mₑ": 1.3, "effective_density_of_conduction_states_at_300_K_per_cm3": 3.9e+19, "conduction_bottom_at": "near k = (0, 0.67, 0)", "distance_to_the_next_conduction_band_eV": 0.03, "hole_mass_mₑ": 0.53, "hole_masses_by_direction_mₑ": {"along a": 0.23, "along c": 0.82, "along b": 22}, "hole_density_of_states_mass_mₑ": 1.1, "effective_density_of_valence_states_at_300_K_per_cm3": 3e+19, "valence_top_at": "Γ", "distance_to_the_next_valence_band_eV": 0.1}, "structure": {"cell": {"a": 4.258, "b": 14.599, "c": 11.135}, "sites": [["Ba", "4c", 0, 0.2262, 0.25], ["Y", "4a", 0, 0, 0], ["Au", "4c", 0, 0.5312, 0.25], ["Te", "4c", 0, 0.91, 0.25], ["Se", "8f", 0, 0.3692, 0.5547]], "relaxed_in": "r²SCAN+rVV10", "starting_structure": "a calculated one from the Open Quantum Materials Database"}, "ground_state": {"method": "r²SCAN+rVV10", "program": "dft", "energy_above_hull_meV_per_atom": 96, "magnetic_order": "none"}, "run_times": {"this_property": ["r²SCAN+rVV10 single point with band energies, 6 runs (12 atoms, 24 k-points): from 12 s (bands at 42 k-points) to 27 s (bands at 320 k-points) on 16 vCPUs, summing to 2.0 min.", "r²SCAN+rVV10 single point with band energies (12 atoms, 24 k-points, bands at 1 k-point): 11 s on 4 vCPUs (AMD EPYC).", "BoltzTraP2, band interpolation and Boltzmann transport (12 atoms, 4 bands, 628 irreducible k-points): 18 s on 4 vCPUs (AMD EPYC).", "Together these used 34 vCPU-minutes."]}}